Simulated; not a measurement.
{"material": "NbSi₂ on GaP(001)", "family": "semiconductors under one contact", "design": {"semiconductor": "GaP", "face": "(001)", "contact": "NbSi2"}, "name": "NbSi₂ on GaP(001)", "semiconductor": "GaP", "semiconductor_face": "(001)", "contact": "NbSi2", "contact_structure": "CrSi₂ type", "contact_space_group": "P6_222", "spin": "none, so any magnetic order is left out", "terminating_element": null, "segregated_element": null, "method": "Periodic cells of alternating semiconductor and contact, each with two interfaces and its own orientation of the contact, which takes the strain. The learned potential PET-MAD chose each cell's endings and arrangement. Our DFT code then relaxed all but the semiconductor's middle in r²SCAN (PAW, 480 eV). A barrier joins r²SCAN's Fermi level to the bulk's HSE06 band edges through the electrostatic potential in that middle, with spin–orbit coupling in the valence edge. It and the interface energy are means of the cell's two interfaces. The interface energy is against the bulk semiconductor and the strained contact, whose strain energy is the learned potential's, at the chemical potentials given, which are in the middle of any range that is left free, and against the pure element for any added atoms. That with no reservoir has each cell at the potentials that favour it least, of those that the two crystals allow. A relaxation has settled once its forces are under 0.12 eV/Å and the next step promises under 0.03 eV, or once they are under 0.35 eV/Å and two steps have gained under 0.03 eV.", "check_against_measurements": {"summary": "The calculated electron barriers were compared with 84 published values, for cleanly laid metals and a few silicides on 16 semiconductors, and their difference between two semiconductors under one contact was 0.42 eV off (root mean square), or 0.38 eV without two partly finished cases. Diamond, SiC, GaN and ZnO were then set aside, as their barriers had been 0.6 to 1.2 eV off in separate checks of changing the contact, and on the other eleven it was 0.30 eV off, against 0.58 eV for predicting none, with barriers that were 0.16 eV too low on average, and nearly 0.4 eV on ZnS, ZnTe and CdTe. The difference between two contacts on one III–V crystal was worse than predicting none, and so was that between two nitrides or other such compounds on Si or Ge. On Ge, counting a later comparison, six of the seven contacts that were calculated under 0.35 eV measure 0.49 to 0.60. The ordered alloys, InAs, GaSb, AlSb, AlP, BP, BAs, BeTe, CdSe, the polar faces of CdS, compound contacts on any of these but Si and Ge, hole barriers, interface energies and the effect of changing the face are unchecked.", "properties": {"electron barrier": {"bar": "missed, with an error in a change of 0.42 eV, against a bar of 0.40 and 1.50 for predicting no change, once two partly finished cases are counted", "least_change_taken_as_resolved": "0.45 eV"}}, "failed": {"a barrier's change between two contacts on one III–V crystal": "an error in a change of 0.22 eV, against a bar of 0.40 and 0.17 for predicting no change", "a barrier's change between two nitrides or other such compounds on Si or Ge": "an error in a change of 0.36 eV, against a bar of 0.40 and 0.26 for predicting no change"}}, "notes": ["every interface is clean and at 0 K; the search lets the outer 3 to 4 Å of each crystal mix, which for a reactive metal can take up most or all of the contact, as that may be only 11 Å thick", "the search is short and can miss the lowest arrangement, and the barriers have no image lowering or band bending", "the k-mesh is shifted to leave out the zone's centre, so states at a band's very edge aren't sampled; a negative barrier means that the Fermi level lies in the band, and its size is rough", "VASP supplied the band edges' small steps from the k-mesh to the true extrema, and the spin–orbit shift"], "caution": "Some of these results are doubtful; see the notes after them.", "electron_barrier_eV": 1.15, "hole_barrier_eV": 1.09, "hse06_band_gap_eV": 2.23, "interface_energy_J_per_m2": 1.42, "interface_energy_with_no_reservoir_J_per_m2": 2.11, "values_are": "means over the cells", "cells_without_a_result": 0, "barrier_standard_error_eV": 0.1, "barrier_standard_error_is": "from the 0.14 eV by which such a contact's cells usually scatter", "chemical_potentials_against_the_elements_eV": {"Ga": -0.53, "P": -0.53, "Nb": -0.8, "Si": -0.4}, "cells": [{"contact_face": "(10-10)", "contact_strains_percent": [-0.2, -5.7], "area_angstrom2": 89.1, "formula": "Ga54Nb33P62Si57", "electron_barrier_eV": 1.12, "hole_barrier_eV": 1.12, "interface_energy_J_per_m2": 1.31, "k_mesh": [4, 2, 1], "largest_force_eV_per_angstrom": 0.037, "relaxation_settled": true, "thickest_mixed_layer_angstrom": 0.0, "contact_atoms": 90, "contact_atoms_over_3.6_angstrom_from_the_semiconductors": 55, "structure_from_the_learned_potential": {"lattice_angstrom": [[7.707, 0.0, 0.0], [0.0, 11.561, 0.0], [-1.286, -3.852, 40.458]], "species": ["Si", "Si", "Si", "Si", "Si", "Si", "Nb", "Nb", "Nb", "Si", "Si", "Si", "Si", "Si", "Si", "Si", "Si", "Si", "Nb", "Nb", "Nb", "Nb", "Nb", "Nb", "P", "P", "P", "P", "P", "P", "P", "P", "Ga", "Ga", "Ga", "Ga", "Ga", "Ga", "P", "P", "P", "P", "P", "P", "Ga", "Ga", "Ga", "Ga", "Ga", "Ga", "P", "P", "P", "P", "P", "P", "Ga", "Ga", "Ga", "Ga", "Ga", "Ga", "P", "P", "P", "P", "P", "P", "Ga", "Ga", "Ga", "Ga", "Ga", "Ga", "P", "P", "P", "P", "P", "P", "Ga", "Ga", "Ga", "Ga", "Ga", "Ga", "P", "P", "P", "P", "P", "P", "Ga", "Ga", "Ga", "Ga", "Ga", "Ga", "P", "P", "P", "P", "P", "P", "Ga", "Ga", "Ga", "Ga", "Ga", "Ga", "P", "P", "P", "P", "P", "P", "Ga", "Ga", "Ga", "Ga", "Ga", "Ga", "P", "P", "P", "P", "P", "P", "Ga", "Ga", "Ga", "Ga", "Ga", "Ga", "P", "P", "P", "P", "P", "P", "Si", "Si", "Si", "Nb", "Nb", "Nb", "Nb", "Nb", "Nb", "Si", "Si", "Si", "Si", "Si", "Si", "Si", "Si", "Si", "Nb", "Nb", "Nb", "Si", "Si", "Si", "Si", "Si", "Si", "Si", "Si", "Si", "Nb", "Nb", "Nb", "Nb", "Nb", "Nb", "Si", "Si", "Si", "Si", "Si", "Si", "Si", "Si", "Si", "Nb", "Nb", "Nb", "Si", "Si", "Si", "Si", "Si", "Si", "Si", "Si", "Si", "Nb", "Nb", "Nb", "Nb", "Nb", "Nb", "Si", "Si", "Si"], "cartesian_positions_angstrom": [[2.727, 9.368, -17.441], [0.16, 1.676, -17.441], [5.285, 5.514, -17.434], [4.967, 2.197, -17.438], [7.534, 9.887, -17.44], [2.41, 6.049, -17.434], [-0.006, 5.78, -16.774], [5.13, 9.619, -16.72], [2.563, 1.943, -16.718], [1.504, 11.211, -16.173], [6.193, 0.355, -16.175], [4.045, 7.373, -16.06], [3.654, 4.193, -16.062], [6.618, 3.523, -16.06], [1.081, 8.042, -16.063], [3.849, 11.561, -15.496], [1.227, 3.888, -15.506], [6.473, 7.674, -15.507], [5.323, 5.49, -14.698], [2.373, 6.073, -14.699], [2.727, 9.383, -14.693], [4.97, 2.18, -14.693], [0.215, 1.455, -14.682], [7.482, 10.102, -14.685], [5.125, 9.453, -14.027], [2.57, 2.111, -14.021], [1.774, 11.29, -13.158], [5.92, 0.263, -13.159], [5.679, 7.447, -12.988], [2.034, 4.118, -12.988], [5.769, 3.829, -12.878], [1.944, 7.732, -12.875], [3.85, 11.56, -11.71], [0.043, 3.876, -11.634], [7.67, 7.68, -11.63], [-0.006, 11.558, -11.562], [3.81, 7.623, -11.482], [3.899, 3.936, -11.484], [3.876, 9.65, -10.272], [3.832, 1.908, -10.272], [0.053, 1.944, -10.245], [7.654, 9.612, -10.244], [0.001, 5.778, -10.225], [3.857, 5.778, -10.074], [1.921, 9.643, -8.908], [5.788, 1.92, -8.908], [5.762, 9.651, -8.845], [1.948, 1.911, -8.846], [1.895, 5.784, -8.805], [5.818, 5.778, -8.804], [5.782, 0.017, -7.504], [1.926, 11.544, -7.504], [5.79, 3.826, -7.497], [1.919, 7.735, -7.498], [1.924, 3.839, -7.482], [5.784, 7.722, -7.481], [3.855, 0.001, -6.133], [3.859, 3.853, -6.128], [3.85, 7.71, -6.128], [0.001, 0.001, -6.132], [0.001, 3.844, -6.121], [0.002, 7.719, -6.121], [3.854, 1.927, -4.769], [3.854, 5.781, -4.769], [3.854, 9.634, -4.769], [0.0, 1.927, -4.769], [0.0, 5.781, -4.769], [0.0, 9.634, -4.769], [5.781, 9.634, -3.406], [5.781, 1.927, -3.406], [5.781, 5.781, -3.406], [1.927, 9.634, -3.406], [1.927, 1.927, -3.406], [1.927, 5.781, -3.406], [5.781, 0.0, -2.044], [5.781, 3.854, -2.044], [5.781, 7.708, -2.044], [1.927, 0.0, -2.044], [1.927, 3.854, -2.044], [1.927, 7.708, -2.044], [0.0, 7.708, -0.681], [0.0, 0.0, -0.681], [0.0, 3.854, -0.681], [3.854, 7.708, -0.681], [3.854, 0.0, -0.681], [3.854, 3.854, -0.681], [0.0, 9.634, 0.681], [0.0, 1.927, 0.681], [0.0, 5.781, 0.681], [3.854, 9.634, 0.681], [3.854, 1.927, 0.681], [3.854, 5.781, 0.681], [1.927, 5.781, 2.044], [1.927, 9.634, 2.044], [1.927, 1.927, 2.044], [5.781, 5.781, 2.044], [5.781, 9.634, 2.044], [5.781, 1.927, 2.044], [1.927, 7.708, 3.406], [1.927, 0.0, 3.406], [1.927, 3.854, 3.406], [5.781, 7.708, 3.406], [5.781, 0.0, 3.406], [5.781, 3.854, 3.406], [3.854, 3.854, 4.769], [3.854, 7.708, 4.769], [3.854, 0.0, 4.769], [7.708, 3.854, 4.769], [7.708, 7.708, 4.769], [7.708, 0.0, 4.769], [3.852, 5.78, 6.145], [3.804, 9.627, 6.132], [3.903, 1.933, 6.132], [7.706, 5.78, 6.157], [7.683, 9.627, 6.132], [7.732, 1.933, 6.13], [1.968, 1.927, 7.454], [5.74, 9.634, 7.456], [5.827, 1.995, 7.508], [1.883, 9.567, 7.51], [1.933, 5.802, 7.518], [5.773, 5.763, 7.518], [5.779, 0.021, 8.803], [1.923, 11.54, 8.804], [2.114, 3.838, 8.818], [5.589, 7.723, 8.821], [5.976, 3.865, 8.966], [1.732, 7.695, 8.967], [3.852, 11.562, 10.128], [7.704, 11.56, 10.15], [4.007, 3.934, 10.25], [3.699, 7.633, 10.259], [0.319, 3.927, 10.299], [7.386, 7.624, 10.3], [7.044, 9.682, 11.619], [0.646, 1.873, 11.621], [4.174, 1.828, 11.669], [3.518, 9.738, 11.672], [1.475, 5.569, 11.843], [6.221, 5.995, 11.847], [3.85, 5.78, 11.901], [1.382, 9.668, 12.673], [6.31, 1.904, 12.672], [4.928, 8.038, 13.128], [2.764, 3.536, 13.134], [0.188, 7.386, 13.161], [7.506, 4.186, 13.166], [5.296, 11.127, 13.178], [2.395, 0.446, 13.182], [5.109, 3.882, 14.043], [2.583, 7.694, 14.043], [7.698, 0.008, 14.09], [1.441, 5.525, 14.626], [6.254, 6.047, 14.627], [6.573, 9.342, 14.634], [1.122, 2.23, 14.637], [4.017, 1.666, 14.66], [3.677, 9.909, 14.662], [3.846, 5.785, 15.33], [6.412, 1.931, 15.332], [1.28, 9.64, 15.331], [7.472, 4.192, 15.942], [2.331, 0.349, 15.932], [4.905, 8.039, 15.932], [2.791, 3.533, 15.939], [5.365, 11.225, 15.935], [0.226, 7.38, 15.944], [2.566, 7.714, 16.648], [5.134, 3.859, 16.65], [7.703, 0.006, 16.663], [1.468, 5.471, 17.388], [4.038, 1.617, 17.393], [6.604, 9.322, 17.385], [6.224, 6.1, 17.388], [1.087, 2.25, 17.389], [3.654, 9.955, 17.391], [3.845, 5.784, 18.185], [6.414, 1.931, 18.205], [1.275, 9.64, 18.202], [0.159, 7.449, 18.816], [2.728, 3.597, 18.82], [5.295, 11.301, 18.824], [7.534, 4.121, 18.824], [2.397, 0.269, 18.828], [4.963, 7.972, 18.815], [2.561, 7.711, 19.505], [5.13, 3.858, 19.513], [7.698, 0.003, 19.514], [6.193, 6.117, 20.134], [1.055, 2.263, 20.138], [3.625, 9.969, 20.138], [1.501, 5.454, 20.14], [4.072, 1.601, 20.144], [6.639, 9.306, 20.137], [1.281, 9.636, 20.858], [3.848, 5.788, 20.858], [6.419, 1.931, 20.869], [0.184, 7.395, 21.578], [2.752, 3.546, 21.582], [5.321, 11.246, 21.584], [4.937, 8.027, 21.578], [7.509, 4.177, 21.584], [2.37, 0.316, 21.583], [2.56, 7.71, 22.405], [5.125, 3.856, 22.394], [7.703, 0.003, 22.395]]}, "structure_relaxed_in_r2scan": {"lattice_angstrom": [[7.707, 0.0, 0.0], [0.0, 11.561, 0.0], [-1.289, -3.851, 40.513]], "species": ["Si", "Si", "Si", "Si", "Si", "Si", "Nb", "Nb", "Nb", "Si", "Si", "Si", "Si", "Si", "Si", "Si", "Si", "Si", "Nb", "Nb", "Nb", "Nb", "Nb", "Nb", "P", "P", "P", "P", "P", "P", "P", "P", "Ga", "Ga", "Ga", "Ga", "Ga", "Ga", "P", "P", "P", "P", "P", "P", "Ga", "Ga", "Ga", "Ga", "Ga", "Ga", "P", "P", "P", "P", "P", "P", "Ga", "Ga", "Ga", "Ga", "Ga", "Ga", "P", "P", "P", "P", "P", "P", "Ga", "Ga", "Ga", "Ga", "Ga", "Ga", "P", "P", "P", "P", "P", "P", "Ga", "Ga", "Ga", "Ga", "Ga", "Ga", "P", "P", "P", "P", "P", "P", "Ga", "Ga", "Ga", "Ga", "Ga", "Ga", "P", "P", "P", "P", "P", "P", "Ga", "Ga", "Ga", "Ga", "Ga", "Ga", "P", "P", "P", "P", "P", "P", "Ga", "Ga", "Ga", "Ga", "Ga", "Ga", "P", "P", "P", "P", "P", "P", "Ga", "Ga", "Ga", "Ga", "Ga", "Ga", "P", "P", "P", "P", "P", "P", "Si", "Si", "Si", "Nb", "Nb", "Nb", "Nb", "Nb", "Nb", "Si", "Si", "Si", "Si", "Si", "Si", "Si", "Si", "Si", "Nb", "Nb", "Nb", "Si", "Si", "Si", "Si", "Si", "Si", "Si", "Si", "Si", "Nb", "Nb", "Nb", "Nb", "Nb", "Nb", "Si", "Si", "Si", "Si", "Si", "Si", "Si", "Si", "Si", "Nb", "Nb", "Nb", "Si", "Si", "Si", "Si", "Si", "Si", "Si", "Si", "Si", "Nb", "Nb", "Nb", "Nb", "Nb", "Nb", "Si", "Si", "Si"], "cartesian_positions_angstrom": [[2.728, 9.359, -17.454], [0.16, 1.661, -17.451], [5.276, 5.517, -17.453], [4.973, 2.204, -17.453], [7.541, 9.903, -17.45], [2.425, 6.049, -17.455], [-0.003, 5.782, -16.82], [5.128, 9.61, -16.753], [2.572, 1.956, -16.752], [1.514, 11.214, -16.2], [6.188, 0.352, -16.2], [4.046, 7.343, -16.072], [3.656, 4.222, -16.07], [6.636, 3.524, -16.114], [1.065, 8.041, -16.119], [3.85, 11.563, -15.529], [1.23, 3.899, -15.569], [6.473, 7.668, -15.568], [5.384, 5.478, -14.718], [2.318, 6.09, -14.718], [2.725, 9.372, -14.731], [4.975, 2.191, -14.729], [0.192, 1.504, -14.708], [7.512, 10.059, -14.71], [5.104, 9.515, -14.073], [2.594, 2.056, -14.072], [1.813, 11.33, -13.139], [5.883, 0.229, -13.138], [5.706, 7.5, -13.005], [2.0, 4.071, -13.004], [5.74, 3.795, -12.876], [1.967, 7.769, -12.874], [3.849, 11.562, -11.682], [0.018, 3.867, -11.638], [7.687, 7.697, -11.637], [-0.004, 11.561, -11.575], [3.846, 7.666, -11.493], [3.86, 3.899, -11.494], [3.867, 9.662, -10.241], [3.835, 1.902, -10.243], [0.042, 1.942, -10.24], [7.662, 9.62, -10.238], [-0.002, 5.782, -10.244], [3.853, 5.782, -10.119], [1.914, 9.644, -8.897], [5.79, 1.918, -8.899], [5.767, 9.652, -8.845], [1.936, 1.911, -8.846], [1.896, 5.79, -8.832], [5.809, 5.773, -8.832], [5.785, 0.015, -7.494], [1.921, 11.548, -7.494], [5.79, 3.833, -7.499], [1.916, 7.729, -7.499], [1.925, 3.848, -7.491], [5.781, 7.714, -7.49], [3.853, 0.0, -6.136], [3.858, 3.853, -6.136], [3.848, 7.708, -6.136], [-0.001, 0.0, -6.13], [0.002, 3.846, -6.129], [-0.003, 7.716, -6.129], [3.854, 1.927, -4.769], [3.854, 5.781, -4.769], [3.854, 9.634, -4.769], [0.0, 1.927, -4.769], [0.0, 5.781, -4.769], [0.0, 9.634, -4.769], [5.781, 9.634, -3.406], [5.781, 1.927, -3.406], [5.781, 5.781, -3.406], [1.927, 9.634, -3.406], [1.927, 1.927, -3.406], [1.927, 5.781, -3.406], [5.781, 0.0, -2.044], [5.781, 3.854, -2.044], [5.781, 7.708, -2.044], [1.927, 0.0, -2.044], [1.927, 3.854, -2.044], [1.927, 7.708, -2.044], [0.0, 7.708, -0.681], [0.0, 0.0, -0.681], [0.0, 3.854, -0.681], [3.854, 7.708, -0.681], [3.854, 0.0, -0.681], [3.854, 3.854, -0.681], [0.0, 9.634, 0.681], [0.0, 1.927, 0.681], [0.0, 5.781, 0.681], [3.854, 9.634, 0.681], [3.854, 1.927, 0.681], [3.854, 5.781, 0.681], [1.927, 5.781, 2.044], [1.927, 9.634, 2.044], [1.927, 1.927, 2.044], [5.781, 5.781, 2.044], [5.781, 9.634, 2.044], [5.781, 1.927, 2.044], [1.927, 7.708, 3.406], [1.927, 0.0, 3.406], [1.927, 3.854, 3.406], [5.781, 7.708, 3.406], [5.781, 0.0, 3.406], [5.781, 3.854, 3.406], [3.854, 3.854, 4.769], [3.854, 7.708, 4.769], [3.854, 0.0, 4.769], [7.708, 3.854, 4.769], [7.708, 7.708, 4.769], [7.708, 0.0, 4.769], [3.851, 5.781, 6.147], [3.809, 9.626, 6.123], [3.894, 1.935, 6.123], [7.705, 5.781, 6.154], [7.682, 9.626, 6.126], [7.729, 1.935, 6.126], [1.964, 1.945, 7.458], [5.739, 9.618, 7.458], [5.816, 1.983, 7.502], [1.888, 9.58, 7.503], [1.928, 5.798, 7.53], [5.774, 5.766, 7.53], [5.78, 0.009, 8.782], [1.922, 11.554, 8.783], [2.116, 3.841, 8.845], [5.583, 7.722, 8.845], [5.966, 3.858, 8.954], [1.732, 7.705, 8.954], [3.851, 11.563, 10.11], [7.704, 11.562, 10.131], [4.029, 3.967, 10.295], [3.669, 7.598, 10.294], [0.293, 3.9, 10.308], [7.405, 7.666, 10.308], [7.073, 9.744, 11.631], [0.62, 1.822, 11.63], [4.163, 1.802, 11.664], [3.533, 9.763, 11.664], [1.46, 5.578, 11.857], [6.233, 5.985, 11.859], [3.848, 5.784, 11.978], [1.386, 9.675, 12.726], [6.309, 1.889, 12.727], [4.962, 8.024, 13.145], [2.733, 3.545, 13.144], [0.177, 7.383, 13.187], [7.517, 4.184, 13.189], [5.272, 11.121, 13.171], [2.421, 0.449, 13.173], [5.098, 3.885, 14.058], [2.596, 7.684, 14.055], [7.7, 0.003, 14.083], [1.444, 5.528, 14.643], [6.247, 6.041, 14.642], [6.568, 9.361, 14.638], [1.126, 2.208, 14.642], [4.004, 1.677, 14.676], [3.69, 9.891, 14.676], [3.846, 5.784, 15.374], [6.416, 1.94, 15.38], [1.277, 9.629, 15.373], [7.465, 4.198, 15.954], [2.331, 0.348, 15.926], [4.908, 8.042, 15.934], [2.785, 3.527, 15.936], [5.363, 11.22, 15.926], [0.226, 7.372, 15.953], [2.57, 7.712, 16.696], [5.12, 3.858, 16.696], [7.703, 0.002, 16.698], [1.477, 5.464, 17.385], [4.035, 1.615, 17.389], [6.612, 9.321, 17.392], [6.214, 6.106, 17.386], [1.08, 2.247, 17.39], [3.66, 9.954, 17.39], [3.846, 5.783, 18.22], [6.412, 1.93, 18.223], [1.282, 9.64, 18.221], [0.157, 7.44, 18.839], [2.72, 3.588, 18.844], [5.29, 11.298, 18.848], [7.537, 4.129, 18.845], [2.404, 0.273, 18.848], [4.969, 7.979, 18.839], [2.563, 7.712, 19.538], [5.128, 3.858, 19.539], [7.701, 0.002, 19.529], [6.186, 6.126, 20.154], [1.051, 2.27, 20.153], [3.623, 9.977, 20.151], [1.501, 5.448, 20.149], [4.073, 1.591, 20.156], [6.642, 9.297, 20.155], [1.276, 9.639, 20.879], [3.846, 5.785, 20.882], [6.416, 1.93, 20.881], [0.192, 7.393, 21.597], [2.749, 3.549, 21.605], [5.319, 11.251, 21.606], [4.93, 8.03, 21.6], [7.512, 4.172, 21.602], [2.376, 0.313, 21.607], [2.56, 7.713, 22.42], [5.128, 3.864, 22.394], [7.704, -0.003, 22.394]]}}, {"contact_face": "(10-10)", "contact_strains_percent": [-0.2, -5.7], "area_angstrom2": 89.1, "formula": "Ga49Nb34P54Si56", "electron_barrier_eV": 1.18, "hole_barrier_eV": 1.06, "interface_energy_J_per_m2": 1.54, "rough_electron_barriers_at_the_semiconductors_upper_and_lower_faces_from_the_field_in_its_middle_eV": [1.28, 1.07], "k_mesh": [4, 2, 1], "largest_force_eV_per_angstrom": 0.057, "relaxation_settled": true, "thickest_mixed_layer_angstrom": 0.8, "contact_atoms": 90, "contact_atoms_over_3.6_angstrom_from_the_semiconductors": 57, "structure_from_the_learned_potential": {"lattice_angstrom": [[7.707, 0.0, 0.0], [0.0, 11.561, 0.0], [-2.574, 1.927, 37.67]], "species": ["Nb", "Nb", "Nb", "Si", "Si", "Si", "Si", "Si", "Si", "Si", "Si", "Si", "Nb", "Nb", "Nb", "Nb", "Nb", "Nb", "Si", "Si", "P", "P", "P", "P", "P", "P", "Nb", "Ga", "Ga", "Ga", "Ga", "Ga", "Ga", "P", "P", "P", "P", "P", "P", "Ga", "Ga", "Ga", "Ga", "Ga", "Ga", "P", "P", "P", "P", "P", "P", "Ga", "Ga", "Ga", "Ga", "Ga", "Ga", "P", "P", "P", "P", "P", "P", "Ga", "Ga", "Ga", "Ga", "Ga", "Ga", "P", "P", "P", "P", "P", "P", "Ga", "Ga", "Ga", "Ga", "Ga", "Ga", "P", "P", "P", "P", "P", "P", "Ga", "Ga", "Ga", "Ga", "Ga", "Ga", "P", "P", "P", "P", "P", "P", "Ga", "Ga", "Ga", "Ga", "Ga", "Ga", "P", "P", "P", "P", "P", "P", "Ga", "Ga", "Ga", "Ga", "Ga", "Ga", "Ga", "P", "P", "P", "P", "P", "P", "Nb", "Nb", "Nb", "Nb", "Nb", "Nb", "Si", "Si", "Si", "Si", "Si", "Si", "Si", "Si", "Si", "Nb", "Nb", "Nb", "Si", "Si", "Si", "Si", "Si", "Si", "Si", "Si", "Si", "Nb", "Nb", "Nb", "Nb", "Nb", "Nb", "Si", "Si", "Si", "Si", "Si", "Si", "Si", "Si", "Si", "Nb", "Nb", "Nb", "Si", "Si", "Si", "Si", "Si", "Si", "Si", "Si", "Si", "Nb", "Nb", "Nb", "Nb", "Nb", "Nb", "Si", "Si", "Si", "Si", "Si", "Si", "Si", "Si", "Si"], "cartesian_positions_angstrom": [[7.702, 5.781, -14.212], [5.126, 1.922, -14.119], [2.57, 9.638, -14.118], [4.992, 9.362, -13.465], [2.704, 2.198, -13.464], [7.542, 1.692, -13.445], [0.157, 9.869, -13.444], [2.363, 5.502, -13.363], [5.337, 6.056, -13.358], [1.31, 7.655, -12.848], [6.386, 3.907, -12.84], [3.848, 0.001, -12.805], [3.985, 4.124, -12.024], [3.714, 7.434, -12.02], [6.666, 8.02, -11.989], [1.032, 3.54, -11.987], [1.433, 0.33, -11.976], [6.262, 11.226, -11.976], [2.494, 9.603, -11.254], [5.205, 1.96, -11.262], [2.846, 2.169, -10.749], [4.856, 9.394, -10.747], [0.003, 5.779, -10.55], [0.144, 9.736, -10.444], [7.561, 1.832, -10.439], [3.858, 5.779, -10.134], [3.851, 0.001, -9.946], [1.806, 5.883, -9.017], [5.907, 5.673, -9.016], [1.985, 9.646, -8.817], [5.715, 1.912, -8.817], [1.636, 2.072, -8.741], [6.066, 9.484, -8.741], [1.971, 0.068, -7.535], [5.74, 11.487, -7.532], [1.938, 7.722, -7.506], [5.771, 3.834, -7.506], [5.861, 7.56, -7.483], [1.848, 3.996, -7.484], [3.854, 0.001, -6.08], [3.823, 3.863, -6.155], [3.887, 7.699, -6.155], [0.002, 0.001, -6.121], [-0.037, 3.863, -6.111], [0.04, 7.7, -6.112], [3.854, 1.927, -4.769], [3.854, 5.781, -4.769], [3.854, 9.634, -4.769], [0.0, 1.927, -4.769], [0.0, 5.781, -4.769], [0.0, 9.634, -4.769], [5.781, 9.634, -3.406], [5.781, 1.927, -3.406], [5.781, 5.781, -3.406], [1.927, 9.634, -3.406], [1.927, 1.927, -3.406], [1.927, 5.781, -3.406], [5.781, 0.0, -2.044], [5.781, 3.854, -2.044], [5.781, 7.708, -2.044], [1.927, 0.0, -2.044], [1.927, 3.854, -2.044], [1.927, 7.708, -2.044], [0.0, 7.708, -0.681], [0.0, 0.0, -0.681], [0.0, 3.854, -0.681], [3.854, 7.708, -0.681], [3.854, 0.0, -0.681], [3.854, 3.854, -0.681], [0.0, 9.634, 0.681], [0.0, 1.927, 0.681], [0.0, 5.781, 0.681], [3.854, 9.634, 0.681], [3.854, 1.927, 0.681], [3.854, 5.781, 0.681], [1.927, 5.781, 2.044], [1.927, 9.634, 2.044], [1.927, 1.927, 2.044], [5.781, 5.781, 2.044], [5.781, 9.634, 2.044], [5.781, 1.927, 2.044], [1.927, 7.708, 3.406], [1.927, 0.0, 3.406], [1.927, 3.854, 3.406], [5.781, 7.708, 3.406], [5.781, 0.0, 3.406], [5.781, 3.854, 3.406], [3.854, 3.854, 4.769], [3.854, 7.708, 4.769], [3.854, 0.0, 4.769], [7.708, 3.854, 4.769], [7.708, 7.708, 4.769], [7.708, 0.0, 4.769], [3.852, 5.78, 6.147], [3.913, 9.645, 6.14], [3.793, 1.915, 6.141], [7.706, 5.78, 6.176], [7.735, 9.637, 6.101], [7.677, 1.924, 6.102], [1.95, 9.686, 7.438], [5.757, 1.88, 7.442], [1.845, 1.958, 7.509], [5.861, 9.607, 7.51], [1.947, 5.783, 7.542], [5.759, 5.776, 7.544], [2.149, 7.798, 8.79], [5.552, 3.763, 8.8], [1.86, 0.017, 8.86], [5.856, 11.544, 8.862], [5.999, 7.722, 8.933], [1.702, 3.839, 8.935], [3.859, 0.002, 10.078], [0.34, 7.711, 10.24], [4.063, 7.923, 10.24], [3.635, 3.638, 10.244], [7.365, 3.85, 10.247], [0.007, 11.562, 10.406], [3.847, 5.781, 11.449], [3.508, 1.682, 11.704], [4.2, 9.875, 11.709], [6.286, 5.494, 11.763], [1.409, 6.066, 11.764], [0.583, 9.551, 11.816], [7.132, 2.0, 11.822], [2.73, 8.038, 13.013], [4.963, 3.526, 13.016], [2.398, 11.185, 13.06], [5.299, 0.382, 13.064], [0.196, 4.204, 13.108], [7.5, 7.363, 13.108], [6.458, 9.697, 13.702], [1.241, 1.873, 13.708], [3.848, 5.786, 13.91], [4.082, 9.971, 14.502], [3.615, 1.596, 14.505], [1.491, 6.118, 14.53], [6.205, 5.45, 14.532], [6.628, 2.266, 14.548], [1.066, 9.301, 14.551], [2.552, 3.843, 15.16], [5.139, 7.722, 15.162], [7.699, 11.562, 15.199], [2.407, 11.297, 15.819], [5.286, 0.267, 15.824], [4.957, 3.595, 15.826], [2.736, 7.969, 15.829], [7.533, 7.457, 15.87], [0.16, 4.108, 15.873], [1.276, 1.919, 16.441], [3.846, 5.781, 16.459], [6.416, 9.643, 16.441], [6.6, 2.245, 17.289], [1.471, 6.097, 17.288], [4.035, 9.953, 17.286], [6.219, 5.465, 17.287], [1.09, 9.319, 17.288], [3.654, 1.61, 17.285], [7.7, 0.004, 17.994], [2.558, 3.851, 17.987], [5.133, 7.714, 17.983], [0.218, 4.186, 18.723], [2.789, 8.041, 18.722], [5.357, 0.33, 18.72], [4.9, 3.526, 18.724], [7.474, 7.377, 18.728], [2.335, 11.234, 18.725], [1.274, 1.928, 19.355], [3.842, 5.782, 19.349], [6.416, 9.634, 19.349], [6.244, 5.518, 20.043], [1.11, 9.373, 20.045], [3.677, 1.665, 20.04], [6.582, 2.189, 20.043], [1.442, 6.043, 20.047], [4.014, 9.9, 20.043], [2.56, 3.854, 20.671], [5.129, 7.708, 20.66], [7.698, 11.56, 20.672], [0.179, 4.166, 21.473], [2.753, 8.022, 21.469], [5.317, 0.322, 21.47], [7.504, 7.393, 21.469], [2.37, 11.248, 21.473], [4.939, 3.532, 21.47], [1.275, 1.928, 22.203], [3.83, 5.769, 22.21], [6.429, 9.649, 22.209], [1.496, 6.13, 22.936], [4.081, 9.967, 22.915], [6.635, 2.251, 22.93], [6.178, 5.452, 22.919], [1.056, 9.284, 22.943], [3.624, 1.604, 22.933]]}, "structure_relaxed_in_r2scan": {"lattice_angstrom": [[7.707, 0.0, 0.0], [0.0, 11.561, 0.0], [-2.575, 1.931, 37.746]], "species": ["Nb", "Nb", "Nb", "Si", "Si", "Si", "Si", "Si", "Si", "Si", "Si", "Si", "Nb", "Nb", "Nb", "Nb", "Nb", "Nb", "Si", "Si", "P", "P", "P", "P", "P", "P", "Nb", "Ga", "Ga", "Ga", "Ga", "Ga", "Ga", "P", "P", "P", "P", "P", "P", "Ga", "Ga", "Ga", "Ga", "Ga", "Ga", "P", "P", "P", "P", "P", "P", "Ga", "Ga", "Ga", "Ga", "Ga", "Ga", "P", "P", "P", "P", "P", "P", "Ga", "Ga", "Ga", "Ga", "Ga", "Ga", "P", "P", "P", "P", "P", "P", "Ga", "Ga", "Ga", "Ga", "Ga", "Ga", "P", "P", "P", "P", "P", "P", "Ga", "Ga", "Ga", "Ga", "Ga", "Ga", "P", "P", "P", "P", "P", "P", "Ga", "Ga", "Ga", "Ga", "Ga", "Ga", "P", "P", "P", "P", "P", "P", "Ga", "Ga", "Ga", "Ga", "Ga", "Ga", "Ga", "P", "P", "P", "P", "P", "P", "Nb", "Nb", "Nb", "Nb", "Nb", "Nb", "Si", "Si", "Si", "Si", "Si", "Si", "Si", "Si", "Si", "Nb", "Nb", "Nb", "Si", "Si", "Si", "Si", "Si", "Si", "Si", "Si", "Si", "Nb", "Nb", "Nb", "Nb", "Nb", "Nb", "Si", "Si", "Si", "Si", "Si", "Si", "Si", "Si", "Si", "Nb", "Nb", "Nb", "Si", "Si", "Si", "Si", "Si", "Si", "Si", "Si", "Si", "Nb", "Nb", "Nb", "Nb", "Nb", "Nb", "Si", "Si", "Si", "Si", "Si", "Si", "Si", "Si", "Si"], "cartesian_positions_angstrom": [[7.706, 5.781, -14.277], [5.139, 1.915, -14.166], [2.567, 9.646, -14.166], [4.998, 9.38, -13.517], [2.708, 2.181, -13.519], [7.56, 1.716, -13.475], [0.144, 9.845, -13.474], [2.362, 5.527, -13.394], [5.342, 6.033, -13.394], [1.3, 7.671, -12.889], [6.406, 3.89, -12.889], [3.853, -0.001, -12.882], [3.984, 4.122, -12.072], [3.723, 7.44, -12.072], [6.639, 8.013, -11.993], [1.067, 3.547, -11.993], [1.44, 0.27, -12.031], [6.267, 11.291, -12.031], [2.478, 9.568, -11.243], [5.226, 1.992, -11.243], [2.82, 2.134, -10.804], [4.886, 9.431, -10.803], [-0.001, 5.779, -10.577], [0.118, 9.75, -10.507], [7.587, 1.813, -10.505], [3.853, 5.78, -10.148], [3.852, 0.002, -10.003], [1.812, 5.876, -9.02], [5.894, 5.684, -9.02], [2.007, 9.662, -8.822], [5.7, 1.897, -8.821], [1.636, 2.042, -8.767], [6.071, 9.518, -8.767], [1.937, 0.056, -7.511], [5.769, 11.503, -7.511], [1.949, 7.727, -7.512], [5.758, 3.833, -7.513], [5.862, 7.581, -7.502], [1.844, 3.979, -7.503], [3.853, -0.0, -6.103], [3.814, 3.863, -6.166], [3.893, 7.698, -6.165], [-0.001, 0.0, -6.113], [-0.043, 3.858, -6.124], [0.043, 7.703, -6.124], [3.854, 1.927, -4.769], [3.854, 5.781, -4.769], [3.854, 9.634, -4.769], [0.0, 1.927, -4.769], [0.0, 5.781, -4.769], [0.0, 9.634, -4.769], [5.781, 9.634, -3.406], [5.781, 1.927, -3.406], [5.781, 5.781, -3.406], [1.927, 9.634, -3.406], [1.927, 1.927, -3.406], [1.927, 5.781, -3.406], [5.781, 0.0, -2.044], [5.781, 3.854, -2.044], [5.781, 7.708, -2.044], [1.927, 0.0, -2.044], [1.927, 3.854, -2.044], [1.927, 7.708, -2.044], [0.0, 7.708, -0.681], [0.0, 0.0, -0.681], [0.0, 3.854, -0.681], [3.854, 7.708, -0.681], [3.854, 0.0, -0.681], [3.854, 3.854, -0.681], [0.0, 9.634, 0.681], [0.0, 1.927, 0.681], [0.0, 5.781, 0.681], [3.854, 9.634, 0.681], [3.854, 1.927, 0.681], [3.854, 5.781, 0.681], [1.927, 5.781, 2.044], [1.927, 9.634, 2.044], [1.927, 1.927, 2.044], [5.781, 5.781, 2.044], [5.781, 9.634, 2.044], [5.781, 1.927, 2.044], [1.927, 7.708, 3.406], [1.927, 0.0, 3.406], [1.927, 3.854, 3.406], [5.781, 7.708, 3.406], [5.781, 0.0, 3.406], [5.781, 3.854, 3.406], [3.854, 3.854, 4.769], [3.854, 7.708, 4.769], [3.854, 0.0, 4.769], [7.708, 3.854, 4.769], [7.708, 7.708, 4.769], [7.708, 0.0, 4.769], [3.853, 5.78, 6.153], [3.905, 9.64, 6.134], [3.803, 1.922, 6.135], [7.706, 5.781, 6.168], [7.738, 9.633, 6.097], [7.675, 1.929, 6.097], [1.949, 9.654, 7.448], [5.758, 1.906, 7.452], [1.851, 1.944, 7.492], [5.856, 9.619, 7.494], [1.939, 5.782, 7.548], [5.766, 5.778, 7.55], [2.131, 7.78, 8.837], [5.573, 3.781, 8.842], [1.861, 0.002, 8.825], [5.85, 11.558, 8.83], [5.983, 7.734, 8.917], [1.72, 3.828, 8.916], [3.854, 0.001, 10.052], [0.282, 7.737, 10.266], [4.071, 7.92, 10.265], [3.629, 3.646, 10.267], [7.422, 3.824, 10.27], [0.006, 11.561, 10.342], [3.846, 5.785, 11.469], [3.532, 1.649, 11.707], [4.168, 9.915, 11.712], [6.269, 5.47, 11.804], [1.423, 6.097, 11.806], [0.506, 9.618, 11.836], [7.205, 1.934, 11.838], [2.723, 8.05, 13.049], [4.965, 3.521, 13.052], [2.386, 11.16, 13.099], [5.311, 0.414, 13.101], [0.202, 4.196, 13.115], [7.487, 7.371, 13.117], [6.437, 9.702, 13.714], [1.255, 1.866, 13.712], [3.846, 5.785, 13.92], [4.098, 10.001, 14.534], [3.594, 1.568, 14.535], [1.49, 6.127, 14.53], [6.201, 5.441, 14.529], [6.65, 2.276, 14.548], [1.042, 9.294, 14.55], [2.546, 3.84, 15.136], [5.147, 7.729, 15.135], [7.698, 11.566, 15.166], [2.413, 11.285, 15.844], [5.279, 0.288, 15.846], [4.967, 3.584, 15.837], [2.725, 7.985, 15.838], [7.545, 7.452, 15.88], [0.146, 4.115, 15.876], [1.275, 1.922, 16.454], [3.845, 5.784, 16.473], [6.418, 9.647, 16.454], [6.609, 2.24, 17.31], [1.472, 6.095, 17.298], [4.047, 9.957, 17.308], [6.218, 5.472, 17.298], [1.084, 9.328, 17.311], [3.646, 1.616, 17.306], [7.701, 0.004, 18.009], [2.558, 3.852, 18.006], [5.134, 7.719, 18.0], [0.217, 4.193, 18.749], [2.791, 8.053, 18.748], [5.357, 0.341, 18.749], [4.902, 3.519, 18.748], [7.477, 7.375, 18.747], [2.335, 11.227, 18.752], [1.278, 1.931, 19.361], [3.842, 5.785, 19.35], [6.418, 9.638, 19.357], [6.249, 5.517, 20.058], [1.119, 9.369, 20.07], [3.687, 1.668, 20.066], [6.576, 2.195, 20.066], [1.438, 6.052, 20.066], [4.009, 9.908, 20.063], [2.56, 3.862, 20.68], [5.13, 7.711, 20.662], [7.702, 11.562, 20.68], [0.185, 4.17, 21.508], [2.766, 8.025, 21.513], [5.329, 0.32, 21.511], [7.498, 7.399, 21.508], [2.368, 11.253, 21.514], [4.932, 3.542, 21.509], [1.277, 1.933, 22.206], [3.832, 5.772, 22.225], [6.429, 9.65, 22.224], [1.497, 6.146, 22.988], [4.075, 9.964, 22.951], [6.626, 2.258, 22.958], [6.188, 5.46, 22.949], [1.058, 9.276, 22.989], [3.636, 1.604, 22.958]]}}], "notes_on_the_results": {"notes": ["in cells 1 and 2 the two interfaces together are rich in the semiconductor's anions, as the search could choose among a face's endings and add atoms; a real contact with fewer to draw on could have another barrier", "the search could add or remove atoms at the chemical potentials given, as if from a reservoir, and the interface energy includes what that gained; had the two crystals been their only source, with pure elements left over, the same cells would give 2.11 J/m², or less if those elements reacted in turn"]}, "run_times": ["structure search with the learned potential PET-MAD, 2 runs (193 to 206 atoms): 843 to 953 s each on 16 vCPUs (AMD EPYC, Intel Xeon).", "r²SCAN relaxation in our DFT code, 2 runs (193 to 206 atoms): 275 s each on 16 vCPUs (AMD EPYC).", "r²SCAN single point in our DFT code (206 atoms): 1,996 s on 16 vCPUs (AMD EPYC).", "r²SCAN single point in our DFT code (193 atoms): 147 s on 16 vCPUs (AMD EPYC)."]}